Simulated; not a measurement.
{"formula": "TbBi2O4Br", "space_group": "P4/mmm", "property": "point defect", "of": {"defect": "O vacancy"}, "method": {"name": "DD-RSH-CAM supercell at one k-point, with the atoms held where r²SCAN left them after a search in PBEsol, and corrected for its size", "program": "VASP 6.6.1, with our DFT code for the band gap and the permittivities, and pydefect 0.10.1 for the correction", "known_error": "Seven anion vacancies' levels were 0.2 eV from measured ones on average."}, "notes": ["Charges from +2 to 0 were calculated, in a supercell of 64 atoms whose images lie 11.0 Å apart. There, at one mean-value k-point, away from Γ, VASP relaxed six defect structures with PBEsol, and then, with r²SCAN, the best at each charge that the defect held. A relaxation stops, often at its first step in the second functional, once it is predicted to gain under 4 meV more in the first or 8 meV in the second, and that gain is counted. One that runs out of steps may have up to 50 meV left. The size correction (after Kumagai and Oba) uses a static permittivity of 16 to 28 by axis.", "VASP then ran DD-RSH-CAM on four of the defect's structures and on the perfect cell, with the atoms held. Those are the states that were stable in r²SCAN or might become so, and the hybrid hasn't tested any other charge. The valence-band top is the perfect cell's highest level, moved by r²SCAN's step from its k-point to the true top, and the gap of 2.8 eV is DD-RSH-CAM's by our DFT code. These values leave out spin–orbit coupling, which narrows the ground state's gap by 0.18 eV. The 4f electrons of Tb are held in the core, so any band edge, level or trapping that they would bring is left out. DD-RSH-CAM's share of exact exchange falls from 100% at short range to 19% at long range, which is the inverse of the crystal's electronic permittivity, and is half way between at 0.4 Å.", "In our tests on nine oxides of Zn, Cd or main-group metals, DD-RSH-CAM's gap was always wider than the measured one, by 0.7 eV on average. So this gap may be too wide, and levels may lie nearer one edge or both than is given.", "The remaining notes are on the crystal's structure and ground state.", "Tb is calculated as trivalent, with its 4f electrons held in the core, so their moment and levels are left out. Its PAW file is pslibrary's, regenerated with an added f projector that was set by agreement with VASP.", "Tb's filled 4f level can really lie above the anions' bands, and narrow the gap greatly.", "The gap in r²SCAN is typically 20 to 30% too narrow, by our tests.", "With spin–orbit coupling a gap in r²SCAN is usually too narrow, so it needn't be nearer the real one than the gap without.", "The ground state's values with spin–orbit coupling are our DFT code's without it, plus the changes that VASP finds in r²SCAN, since our DFT code can't add it with our PAW files that hold 4f electrons in the core."], "caution": "Some of these results are doubtful; see the notes after them.", "structure": {"cell": {"a": 3.886, "c": 9.265}, "sites": [["Tb", "1a", 0, 0, 0], ["Bi", "2h", 0.5, 0.5, 0.2683], ["O", "4i", 0, 0.5, 0.1497], ["Br", "1b", 0, 0, 0.5]], "relaxed_in": "r²SCAN", "starting_structure": "a measured one from the Crystallography Open Database"}, "values": {"host_band_gap_eV": 2.84, "stable_charges": null, "transition_levels": [{"charges": "+2/0", "above_valence_band_eV": null, "below_conduction_band_eV": null}]}, "ground_state": {"method": "r²SCAN", "program": "our DFT code", "energy_above_hull_meV_per_atom": 0, "magnetic_order_without_4f_moments": "none"}, "notes_on_the_results": {"notes": ["A carrier that is widely spread in r²SCAN isn't shown to be localised in the hybrid. In so small a cell its exchange with itself and the size correction then make its level too deep, so that isn't settled.", "As the Fermi level rises through the gap, the defect's charge seems to go from +2 to 0. (+2/0) isn't settled, and came out 2.67 eV above the valence-band top and 0.17 eV below the conduction-band bottom. It takes more than one electron at once, but there the charge +1 lies 0.04 eV higher, so near that a negative U isn't shown. No negative state was found to be stable in the gap.", "Counting from the valence-band top, the study from r²SCAN's energies, in HSE06's gap of 2.3 eV, has (+2/+1) at 1.99 eV; (+1/0) not settled. That puts (+2/+1) 0.28 eV below HSE06's conduction-band bottom. That study's energy at a charge of +1 isn't plain r²SCAN's, whose self-interaction tends to spread a carrier. The trapped electron's energy is taken from its orbital, as calculated in the same structure without that carrier. Not all of that study's levels are settled.", "At a charge of +2, its 2 nearest Bi (at first 2.23 Å away) move about 0.3 Å outwards, and its 2 nearest Tb (at first 2.39 Å away) move about 0.2 Å outwards. At a charge of 0, its 2 nearest Bi (at first 2.23 Å away) move about 0.1 Å inwards, and its 2 nearest Tb (at first 2.39 Å away) move about 0.15 Å outwards.", "No run was made at a negative charge, since the search stops where PBEsol shows no level of the defect's own for more electrons, so such a state isn't ruled out.", "The remaining notes are on the crystal's structure and ground state.", "The ground state's band edges weren't searched for again with spin–orbit coupling, so its gap with that may be too wide."]}, "run_times": {"this_property": ["Our DFT code, r²SCAN DFPT permittivity and Born charges with their ground state (8 atoms, 100 k-points, 400-point k-mesh for the field's response in a reduced basis, 1,176-point k-mesh for the sum of the electric susceptibility): 2.1 min on 4 vCPUs (AMD EPYC).", "Our DFT code, RPA@r²SCAN dielectric matrix at one q-point with its ground state (8 atoms, 4 k-points, 1,256 empty bands, 150 eV screening cutoff): 25 s on 16 vCPUs (Intel Xeon).", "Our DFT code, DD-RSH-CAM single point (8 atoms, 72 k-points): 39 s on 16 vCPUs (Intel Xeon).", "Our DFT code, DD-RSH-CAM's screened stand-in single point with band energies (8 atoms, 72 k-points, bands at 2 k-points): 68 s on 16 vCPUs (Intel Xeon).", "Our DFT code, r²SCAN single point, 2 runs (8 atoms): 11 s (72 k-points) and 13 s (256 k-points) on 4 vCPUs (Intel Xeon).", "Our DFT code, HSE06 single point with band energies (8 atoms, 72 k-points, bands at 2 k-points): 33 s on 16 vCPUs (Intel Xeon).", "Our DFT code, r²SCAN single point with band energies (8 atoms, 128 k-points, bands at 4 k-points): 14 s on 4 vCPUs (Intel Xeon).", "Our DFT code, r²SCAN DFPT Γ-point phonons, permittivity and Born charges with their ground state (8 atoms, 100 k-points, 400-point k-mesh for the field's response in a reduced basis, 1,176-point k-mesh for the sum of the electric susceptibility): 80 s on 16 vCPUs (AMD EPYC).", "pydefect, finite-size charge corrections, 15 runs: 2 to 5 s each on 4 vCPUs (AMD EPYC), summing to 36 s.", "Its runs, timed or not, include those on the perfect crystal, and the semilocal search for the defect's structures."]}}